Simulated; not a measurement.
{"formula": "Ta2Al", "space_group": "P4_2/mnm", "property": "relaxed structure and ground state", "method": {"name": "r²SCAN", "program": "dft", "spin_orbit_shift_from": {"band gap": "r²SCAN+SOC", "formation energy": "r²SCAN+SOC"}, "in_general": "The crystal is relaxed with density functional theory in a plane-wave PAW code, using r²SCAN, a meta-GGA functional, with spin. DFT starts from a learned potential's guess (PET-MAD or PET-OMat) where that lies near the starting structure, and from the starting structure too where the guess goes far. A few collinear magnetic orders are tried wherever a moment survives, and the relaxation keeps the starting symmetry unless such an order lowers it. All this is at 0 K, for perfectly ordered crystals, without zero-point energy, spin–orbit coupling, a Hubbard U or long-range dispersion forces."}, "structure": {"cell": {"a": 9.904, "c": 5.188}, "sites": [["Ta", "4f", 0.3979, 0.3979, 0], ["Ta", "8i", 0.1291, 0.4644, 0], ["Ta", "8j", 0.1814, 0.1814, 0.2518], ["Al", "2a", 0, 0, 0], ["Al", "8i", 0.0664, 0.7377, 0]], "relaxed_in": "r²SCAN", "starting_structure": "a calculated one from the Materials Project", "before_relaxation": {"space_group": "P4_2/mnm", "cell": {"a": 9.905, "c": 5.195}, "sites": [["Ta", "4f", 0.398, 0.398, 0], ["Ta", "8i", 0.1292, 0.4642, 0], ["Ta", "8j", 0.1814, 0.1814, 0.2518], ["Al", "2a", 0, 0, 0], ["Al", "8i", 0.0664, 0.7376, 0]]}}, "values": {"volume_Å3_per_atom": 16.96, "density_g_per_cm3": 12.69, "formation_energy_eV_per_atom": -0.302, "cohesive_energy_eV_per_atom": 6.8, "band_gap_eV": 0.0, "formation_energy_with_spin_orbit_eV_per_atom": -0.307, "band_gap_with_spin_orbit_eV": 0.0, "magnetic_order": "none"}, "notes_on_the_results": {"notes": ["Relaxed Ta₂Al: space group P4_2/mnm, 30 atoms in the primitive cell, 16.96 Å³ per atom, 12.69 g/cm³", "Neighbours: Ta1 has 9 Ta at 2.74 to 3.30 Å and 6 Al (2 at 2.96 and 4 at 3.06 Å). Ta2 has 10 Ta (2 at 2.65 to 2.74 and 8 at 3.13 to 3.20 Å) and 4 Al (2 at 2.78 and 2 at 2.82 Å). Ta3 has 9 Ta (2 at 2.58 to 2.61 and 7 at 3.13 to 3.30 Å) and 5 Al (3 at 2.86 and 2 at 2.89 Å). Al1 has 4 Al at 2.68 Å and 8 Ta (4 at 2.86 and 4 at 2.96 Å) [icosahedron]. Al2 has 2 Al at 2.68 and 2.74 Å and 10 Ta at 2.78 to 3.06 Å [icosahedron].", "Formation energy: −0.302 eV per atom, from bcc Ta (space group Im-3m) and fcc Al (space group Fm-3m).", "Cohesive energy: 6.80 eV per atom, from free atoms. The elements' own are Ta 7.96, Al 3.59. The calculated values leave out spin–orbit coupling, which lowers the cohesive energy of this crystal by 0.29 eV per atom, to 6.51. That estimate combines the change in its formation energy with those in the elements' own cohesive energies.", "Magnetism: no moments. No lower state came from starting with parallel or opposed spins.", "Band gap (r²SCAN): none, so it is a metal. The density of states at the Fermi level, averaged over about 0.1 eV, is 0.52 per eV per atom.", "In r²SCAN it is a metal with spin–orbit coupling and without it. The coupling raises the density of states at the Fermi level by 0.03 per eV per atom, to 0.55.", "In r²SCAN the coupling lowers the formation energy by 0.005 eV per atom, to −0.307."]}, "run_times": {"this_calculation": ["The learned potential PET-MAD, first guess at the structure, which DFT may not use (30 atoms): 12 s on 4 vCPUs (Intel Xeon).", "r²SCAN single point, 2 runs (30 atoms): 25 s (24 k-points, spin-polarised) and 32 s (72 k-points, light settings) on 4 vCPUs.", "r²SCAN single point, 10 runs: from 9 s (30 atoms, 72 k-points, spin-polarised, light settings) to 3.3 min (60 atoms, 36 k-points, spin-polarised, light settings) on 16 vCPUs, summing to 5.6 min.", "r²SCAN relaxation (30 atoms, 72 k-points, 5 steps): 11 s on 16 vCPUs (AMD EPYC).", "r²SCAN single point with band energies (30 atoms, 80 k-points, bands at 72 k-points): 28 s on 16 vCPUs (AMD EPYC).", "r²SCAN single point with density of states (30 atoms, 32 k-points, 256-point k-mesh for the density of states): 12 s on 16 vCPUs (AMD EPYC).", "r²SCAN+SOC single point with density of states (30 atoms, 32 k-points, 256-point k-mesh for the density of states): 43 s on 16 vCPUs (AMD EPYC).", "Together these used 2.0 vCPU-hours."]}}